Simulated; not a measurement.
{"formula": "Na6ZnSn2", "space_group": "C2/m", "property": "lattice thermal conductivity", "of": {"temperature_K": 300}, "method": {"name": "the phonons' Boltzmann equation with three-phonon, four-phonon and isotope scattering but none by electrons, and wave-like tunnelling between branches, on forces from r²SCAN", "program": "The DFT code, phono3py 4.13 and FourPhonon 1.3, with our own scripts for the force constants", "known_error": "In our tests near 300 K, some in PBEsol, crystals that were too anharmonic for this method or had imaginary modes came out at 0.3 to 4 times the measured value."}, "notes": ["Wavevectors q are in the reciprocal axes of the conventional cell.", "The values leave out spin–orbit coupling."], "caution": "Some of these results are doubtful; see the notes after them.", "values": {"conductivity_W_per_m_K": null}, "structure": {"cell": {"a": 10.017, "b": 5.459, "c": 9.329, "beta": 98.34}, "sites": [["Na", "4i", 0.1743, 0, 0.5916], ["Na", "4i", 0.2929, 0, 0.9305], ["Na", "4i", 0.4701, 0, 0.2729], ["Zn", "2a", 0, 0, 0], ["Sn", "4i", 0.145, 0, 0.2496]], "relaxed_in": "r²SCAN", "starting_structure": "a measured one from the Crystallography Open Database"}, "ground_state": {"method": "r²SCAN", "program": "dft", "energy_above_hull_meV_per_atom": 0, "magnetic_order": "none"}, "notes_on_the_results": {"notes": ["The conductivity isn't settled, since at 300 K the calculated widths of its phonons are on average 9.0% of their frequencies, and we trust this perturbation theory only up to 8%. The fitted force constants give no imaginary phonon.", "The solution itself came to 0.64 W/(m K), as a mean over directions. That and the figures below may be far off, and count as no values. In our tests, crystals that were too anharmonic mostly came out at 0.4 to 0.9 times their measured conductivities, but CuI at 4 times. The force constants were fitted to the forces in 158 randomly displaced supercells, without the long-range forces of Born charges, for which the crystal's gap in r²SCAN is too narrow.", "By direction, the solution came to 0.66 W/(m K) along a, 0.64 along b and 0.60 along c, and its principal values are 0.56, 0.64 and 0.73. The lowest lies 31° from c.", "The heat capacity is 1.43 MJ/(m³ K). In displacements as large as classical thermal motion's, the cubic forces are 29% of the harmonic ones. The strongest bonds set that figure, which says little of a loosely held atom. Over all the modes, most of which carry little heat, the phonons' widths are on average 9.0% of their frequencies. Four-phonon collisions make 19% of the scattering of those that carry the heat.", "Half of the heat is carried by phonons below 30 cm⁻¹, and nine tenths below 107, in a spectrum that reaches 242 and whose widest gap runs from 200 to 230. Half is carried by free paths of over 5.1 nm, in modes that hold 0.97% of the heat capacity. Half is carried by phonons that are faster than 1.8 km/s, and half by those that live longer than 2.7 ps. These medians follow whichever modes still carry the heat, so more scattering can raise them.", "By frequency, in steps of 20 cm⁻¹ from zero, the shares of the heat are 28, 32, 17, 8, 4, 4 and 3%, with 4% above 140. By branch, counted from the lowest at each wavevector, the first 6 carry 24, 23, 19, 6, 5 and 3%, and the other 21 together 19%.", "These are the 8 modes with the largest shares of the heat on this mesh of 1,078 wavevectors, each with its number of equivalent wavevectors, its frequency, speed and lifetime, and their joint share: branch 3 at q = (0, 1/11, 0), ×2, 22 cm⁻¹, 3.8 km/s, 16 ps, 3.4%; branch 3 at q = (0, 1/11, 1/7), ×4, 24 cm⁻¹, 3.5 km/s, 9.0 ps, 2.5%; branch 1 at q = (1/7, 0, 0), ×2, 10 cm⁻¹, 2.4 km/s, 34 ps, 2.4%; branch 3 at q = (1/7, 1/11, 0), ×4, 27 cm⁻¹, 3.6 km/s, 7.3 ps, 2.1%; branch 1 at q = (0, 0, 1/7), ×2, 7 cm⁻¹, 1.8 km/s, 48 ps, 1.9%; branch 1 at q = (1/7, 1/11, 0), ×4, 12 cm⁻¹, 2.2 km/s, 17 ps, 1.9%; branch 2 at q = (1/7, 0, 0), ×2, 10 cm⁻¹, 2.3 km/s, 29 ps, 1.7%; branch 2 at q = (0, 1/11, 0), ×2, 13 cm⁻¹, 2.3 km/s, 22 ps, 1.7%. The modes nearest Γ also stand for the longer waves that the mesh misses, so their shares, and those of the lowest frequencies, depend on the mesh. The four-phonon rates are sampled at random, so the lifetime and share of a mode that is scattered mostly that way can be far off.", "It would be 17% higher without four-phonon scattering, the same with one isotope of each element, and the same by relaxation times. Tunnelling between modes gives 34% of it, or 0.22 W/(m K), which is left out of the shares of the heat above. Our own correction for the longest sound waves, which phono3py's mesh samples poorly, gives 9% of the conductivity. In grains of 100 nm, whose walls scatter every phonon, it is 0.58 W/(m K), or 91% as much. That includes 0.22 W/(m K) of tunnelling, which was calculated again with the walls' scattering added to the modes' widths. Of the heat in those grains, tunnelling aside, half is carried below 36 cm⁻¹ and nine tenths below 114, and the lowest three branches carry 62%. With tunnelling, the conductivity within such a grain is 0.60 W/(m K) along a, 0.57 along b and 0.55 along c. Tunnelling isn't calculated again for the mean values without four-phonon scattering and with one isotope of each element, but is held at 0.22 W/(m K).", "By the fitted force constants, the lowest optical mode at Γ is 41 cm⁻¹, moving the atoms mostly along b, with 78% of its kinetic energy on Sn and 22% on Na (15% on Na3); and the lowest mode of the waves that double the cell, at q = (1/2, 1/2, 1/2), is 15 cm⁻¹, with 58% of its kinetic energy on Na (26% on Na2 and 20% on Na3), 29% on Zn and 13% on Sn. Under 40 cm⁻¹ the fit can be off by tens of cm⁻¹, and can hide a weak instability. A mode can be low because its atoms are heavy, so these shares needn't show which atom is held most loosely.", "At 300 K its phonons are strongly damped. Heat then also shifts their frequencies, which is left out, and can change the value by a third or more.", "As calculated, the crystal has no gap, or one of under 0.1 eV. Heat that electrons carry, which is most of a good metal's, is left out, and so is their scattering of phonons. An element's sites are numbered in the order in which the structure lists them.", "In its harmonic spectrum, by frozen waves, a mode at Γ or on the zone's boundary is too soft, beside the calculation's noise, to be sure of its frequency or that it's real.", "The remaining notes are on the crystal's structure and ground state.", "In r²SCAN, a gap as narrow as this crystal's is often half the real one, or less."]}, "run_times": {"this_property": ["Drawing of randomly displaced supercells: 2 s on 4 vCPUs (AMD EPYC).", "r²SCAN single point, 162 runs: from 11 s (27 atoms, 30 k-points) to 43 s (45 atoms, 48 k-points) on 16 vCPUs (AMD EPYC), summing to 58 min.", "phono3py and FourPhonon, phonon Boltzmann transport with three-phonon scattering and randomly sampled four-phonon processes, after a fit of force constants to given forces (9 atoms, 1,078 three-phonon q-points): 7.6 min on 16 vCPUs (Intel Xeon).", "Together these used 18 vCPU-hours."]}}